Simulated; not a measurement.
{"formula": "UH4C8O6", "space_group": "P-1", "property": "band gap", "method": {"name": "HSE06, without phonons or spin–orbit coupling, but for the values that name the coupling", "program": "dft"}, "notes": ["The change that spin–orbit coupling makes to the gap is from HSE06 made self-consistent with it.", "Coordinates of k are in the reciprocal axes of the conventional cell."], "values": {"band_gap_eV": 3.26, "gap_type": "indirect", "valence_top_at": "zone-boundary point k = (0.5, 0.5, 0.5)", "conduction_bottom_at": "zone-boundary point k = (0, 0.5, −0.5)", "least_direct_gap_eV": 3.3, "least_direct_gap_at": "zone-boundary point k = (0.5, 0.5, 0)", "band_gap_with_spin_orbit_eV": 3.14, "least_direct_gap_with_spin_orbit_eV": 3.22}, "structure": {"cell": {"a": 5.04, "b": 5.535, "c": 8.326, "alpha": 90.61, "beta": 86.69, "gamma": 69.89}, "sites": [["U", "1a", 0, 0, 0], ["H", "2i", 0.2189, 0.2105, 0.4947], ["H", "2i", 0.285, 0.4395, 0.2493], ["C", "2i", 0.3413, 0.3374, 0.4958], ["C", "2i", 0.3772, 0.4661, 0.3594], ["C", "2i", 0.4235, 0.237, 0.7838], ["C", "2i", 0.4642, 0.371, 0.6366], ["O", "2i", 0.0092, 0.7335, 0.8762], ["O", "2i", 0.238, 0.1309, 0.789], ["O", "2i", 0.4226, 0.7674, 0.1]], "relaxed_in": "r²SCAN+rVV10", "starting_structure": "a measured one from the Crystallography Open Database"}, "ground_state": {"method": "r²SCAN+rVV10", "program": "dft", "energy_above_hull_meV_per_atom": 165, "band_gap_eV": 2.1, "band_gap_with_spin_orbit_eV": 1.94, "magnetic_order": "none"}, "notes_on_the_results": {"notes": ["A uranyl group also absorbs light from about 2.5 eV (Skrodzki et al., 2018, Sci. Rep. 8, 11629), by an excitation within the group, which a band gap leaves out."]}, "run_times": {"this_property": ["HSE06 single point with band energies, 2 runs (19 atoms): 48 s (18 k-points, bands at 3 k-points) and 1.9 min (48 k-points, bands at 5 k-points) on 16 vCPUs (AMD EPYC).", "HSE06+SOC single point with band energies (19 atoms, 18 k-points, bands at 3 k-points): 2.9 min on 16 vCPUs (AMD EPYC).", "Together these used 90 vCPU-minutes."]}}